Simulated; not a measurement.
{"formula": "LiVO2", "space_group": "C2/m", "property": "relaxed structure and ground state", "method": {"name": "r²SCAN+U (U = 1 eV on V)", "program": "dft", "in_general": "The crystal is relaxed with density functional theory in a plane-wave PAW code, using r²SCAN+U, with spin. That is r²SCAN, a meta-GGA functional, with Dudarev's U of 1.4 eV on Ti, 1 eV on V, 1 eV on Cr, 1.7 eV on Mn, 2.5 eV on Fe, 2.3 eV on Co, 2.4 eV on Ni, 2.7 eV on Mo and 3 eV on W. DFT starts from a learned potential's guess (PET-MAD or PET-OMat) where that lies near the starting structure, and from the starting structure too where the guess goes far. A few collinear magnetic orders are tried wherever a moment survives, and the relaxation keeps the starting symmetry unless such an order, or an order of the orbitals, lowers it. All this is at 0 K, for perfectly ordered crystals, without zero-point energy, spin–orbit coupling or long-range dispersion forces. Each U acts on the metal's d orbitals, made orthogonal to its neighbours' orbitals. Shinagawa et al. fitted the values to oxides' enthalpies and cathodes' voltages (2026, arXiv:2611.35542), and we refitted V's and Fe's to measured enthalpies, since theirs act on other orbitals and are too strong on these. With a U the d electrons can settle in several states. So where a magnetic ion's electrons have a choice of orbitals, or a magnet has little or no gap, the DFT code searches for the lowest state within the cell. Where its orbitals have less symmetry than the crystal, the atoms are free to follow. Bonding puts some charge into orbitals that are formally empty, most often under 0.4 of an electron for each orbital and spin, but up to about 0.75 in those that point at the anions around trivalent or tetravalent Mn or Ni. So a d shell's printed occupations add up to more than its ion's count, by about 0.3 for a divalent ion in an oxide, 1 for a trivalent one, 2 for a tetravalent one, and 2 to 4.5 where it is formally empty.", "caveats": ["The reference energies of O₂, F₂, Cl₂ and each metal with a U, and most values of U, were fitted to measured formation enthalpies, which may have included this crystal's."]}, "caution": "Some of these results are doubtful; see the notes after them.", "values": {"volume_Å3_per_atom": 8.94, "density_g_per_cm3": 4.17, "formation_energy_eV_per_atom": -2.481, "band_gap_eV": 1.01, "least_direct_gap_eV": 1.46, "magnetic_order": "antiferromagnetic", "net_spin_moment_μB_per_formula_unit": 0.0, "largest_atomic_spin_moment_μB": 1.48}, "structure": {"cell": {"a": 5.087, "b": 2.905, "c": 5.153, "beta": 110.09}, "sites": [["Li", "2a", 0, 0, 0], ["V", "2d", 0, 0.5, 0.5], ["O", "4i", 0.2402, 0, 0.7315]], "relaxed_in": "r²SCAN+U (U = 1 eV on V)", "starting_structure": "a calculated one from the Materials Project", "before_relaxation": {"space_group": "R-3m", "cell": {"a": 2.888, "c": 14.577}, "sites": [["Li", "3a", 0, 0, 0], ["V", "3b", 0, 0, 0.5], ["O", "6c", 0, 0, 0.2451]]}}, "notes_on_the_results": {"notes": ["Relaxed LiVO₂: space group C2/m, 4 atoms in the primitive cell, 8.94 Å³ per atom, 4.17 g/cm³", "The crystal began in space group R-3m with 4 atoms in the primitive cell, and lost some of that symmetry.", "Neighbours: Li has 6 O (4 at 2.12 and 2 at 2.14 Å) [LiO₆ octahedron, angles 86 to 94°]. V has 6 O (4 at 2.01 and 2 at 2.06 Å) [VO₆ octahedron]. O has 3 V (2 at 2.01 and 1 at 2.06 Å) and 3 Li (2 at 2.12 and 1 at 2.14 Å). The shortest Li–Li distance is 2.91 Å, V–V 2.91 Å and Li–V 2.93 Å.", "Formation energy: −2.481 eV per atom, from bcc Li (space group Im-3m), V's fitted energy and O₂'s fitted energy.", "Magnetism: undecided, since the states that were compared may fill their orbitals differently. The results here are for the one that ends lowest, which is antiferromagnetic, with no net moment. Spins are parallel out to 2.91 Å, and opposed in all of the V–V pairs at 2.93 Å. The spins form alternating (100) layers, 2.4 Å apart. The moments within atomic spheres, whose radii are about 0.4 of each atom's shortest bond and so grow with it, are V ±1.48 μB.", "This is the lowest state found from ten collinear starts. On the structure relaxed from parallel spins, rougher runs with fewer k-points give the states these energies in meV per V, by the share of V–V pairs that are opposed: this order (2/3 at 2.94 Å, 2/3 at 5.09 Å and 2/3 at 5.11 Å), −40; 2/3 at 2.94 Å, 2/3 at 5.09 Å and half at 5.11 Å, −40; 2/3 at 2.94 Å, 2/3 at 5.09 Å and 1/3 at 5.11 Å, −40; 2/3 at 2.94 Å, 1/3 at 5.09 Å and 2/3 at 5.11 Å, −32; parallel, 0. With each relaxed and with the full k-points, this state lies 57 meV per V below parallel spins. The list leaves out further states, from −32 up.", "This order drops a symmetry axis through the V ions, whose partly filled d level can then take a filling of its orbitals that parallel spins may have missed. So its difference from parallel spins may not be a coupling of the spins and isn't counted as one, and the order is in doubt.", "Occupations of the d shells' natural orbitals, out of 1 for each spin, with U = 1 eV on V: V, majority 0.98, 0.95, 0.27, 0.24, 0.17 and minority 0.24, 0.21, 0.11, 0.09 × 2.", "These electrons may settle in several states, and this is the lowest that a search found in this cell. Their orbitals have less symmetry than the starting structure, and the atoms were free to follow.", "Band gap (r²SCAN+U): 1.01 eV, indirect. The least direct gap is 1.46 eV. That is in the zone of the magnetic cell, which is twice as large as the crystal's primitive cell and folds its bands."], "on_the_method": {"caveats": ["This order drops a symmetry axis through the V ions, whose partly filled d level can then take a filling of its orbitals that parallel spins may have missed. So its difference from parallel spins may not be a coupling of the spins and isn't counted as one, and the order is in doubt."]}}, "run_times": {"this_calculation": ["r²SCAN+U single point, 18 runs: from 3 s (4 atoms, 196 k-points, light settings) to 11 s (16 atoms, 64 k-points, spin-polarised, light settings) on 4 vCPUs (AMD EPYC), summing to 1.8 min.", "r²SCAN+U single point (8 atoms, 560 k-points, spin-polarised): 7 s on 16 vCPUs (AMD EPYC).", "r²SCAN+U search for the lowest filling of the orbitals, 2 runs (spin-polarised, light settings): 4 s (8 atoms, 45 k-points) and 6 s (4 atoms, 64 k-points) on 4 vCPUs (AMD EPYC).", "r²SCAN+U relaxation, 2 runs (spin-polarised, 7 steps): 8 s (4 atoms, 256 k-points) and 11 s (8 atoms, 120 k-points) on 4 vCPUs (AMD EPYC).", "r²SCAN+U single point with band energies, 3 runs (8 atoms, 560 k-points, spin-polarised): from 6 s (bands at 23 k-points) to 7 s (bands at 33 k-points) on 16 vCPUs (AMD EPYC), summing to 20 s.", "Together these used 16 vCPU-minutes."]}}